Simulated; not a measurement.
{"formula": "C12H15Br3", "space_group": "P-1", "property": "orbital make-up of the electronic states", "method": {"name": "r²SCAN+rVV10, with Löwdin's projections of the states", "program": "our DFT code", "known_error": "In our tests on 61 crystals, our DFT code and VASP agreed within 0.05 eV on a centre and 1 point on a share nine times in ten, but another choice of orbitals often changes a share by 10 to 60% of itself, and typically moves a centre by 0.1 eV, or by 0.3 for an early metal's d and 0.7 for a metal's p."}, "notes": ["Our DFT code projects the states on free atoms' orbitals, made orthogonal by Löwdin's method, and our own script averages over energy, so counts and shares are approximate.", "A shell's centre is the mean energy of the middle 80% of its filled states, over all its element's atoms, and its marks are the means around their 10% and 90% points. Its count includes its share of the bonds, so a formally empty shell has one too.", "Energies are from the valence-band top, and states are counted down to −12 eV, or −17 for C 2p and Br 4p. A shell may have gaps between its marks, so its centre is a mean and needn't be a level. Weight in a distant band can pull a mark far out, and the centre too.", "The shares of the highest filled and the lowest empty state are means over any states that are degenerate with them. Those within 0.3 eV can differ, since a flatter band nearby can outweigh that state.", "The rest of the states lies in shells that aren't named, such as most elements' outer s, or in no orbital, as between the atoms.", "These states are calculated without spin–orbit coupling, which would split Br 4p.", "The remaining notes are on the crystal's structure and ground state.", "In a crystal of molecules, the gap in r²SCAN+rVV10 was typically 35 to 45% narrower than by G₀W₀ in our tests."], "structure": {"cell": {"a": 9.338, "b": 9.377, "c": 9.382, "alpha": 118.23, "beta": 108.58, "gamma": 101.57}, "sites": [["C", "2i", 0.0038, 0.1093, 0.362], ["C", "2i", 0.0755, 0.3045, 0.2115], ["C", "2i", 0.087, 0.8552, 0.8949], ["C", "2i", 0.1237, 0.9458, 0.8187], ["C", "2i", 0.1587, 0.8317, 0.1599], ["C", "2i", 0.2042, 0.9171, 0.0725], ["C", "2i", 0.2797, 0.0879, 0.9105], ["C", "2i", 0.3116, 0.1862, 0.8278], ["C", "2i", 0.3618, 0.0574, 0.1655], ["C", "2i", 0.4004, 0.1383, 0.0808], ["C", "2i", 0.4315, 0.7173, 0.8234], ["C", "2i", 0.4912, 0.1219, 0.3525], ["H", "2i", 0.0066, 0.9993, 0.6224], ["H", "2i", 0.0257, 0.759, 0.1], ["H", "2i", 0.0642, 0.3982, 0.1759], ["H", "2i", 0.1204, 0.3774, 0.3594], ["H", "2i", 0.1308, 0.1795, 0.3976], ["H", "2i", 0.1729, 0.2669, 0.185], ["H", "2i", 0.2127, 0.9218, 0.3083], ["H", "2i", 0.2461, 0.273, 0.844], ["H", "2i", 0.2667, 0.0948, 0.6799], ["H", "2i", 0.3372, 0.7151, 0.7176], ["H", "2i", 0.3859, 0.7119, 0.9145], ["H", "2i", 0.4082, 0.9185, 0.656], ["H", "2i", 0.4423, 0.0711, 0.418], ["H", "2i", 0.4423, 0.271, 0.8904], ["H", "2i", 0.4514, 0.7326, 0.5541], ["Br", "2i", 0.0241, 0.7128, 0.4325], ["Br", "2i", 0.2469, 0.6473, 0.1294], ["Br", "2i", 0.4399, 0.4808, 0.6884]], "relaxed_in": "r²SCAN+rVV10", "starting_structure": "a measured one from the Crystallography Open Database"}, "values": {"filled_shells": {"C 2p": {"electrons_per_atom": 3.1, "centre_eV": null, "lower_mark_eV": null, "upper_mark_eV": -1.6}, "H 1s": {"electrons_per_atom": 0.7, "centre_eV": -5.14, "lower_mark_eV": -9.8, "upper_mark_eV": -2.6}, "Br 4p": {"electrons_per_atom": 5.2, "centre_eV": -1.84, "lower_mark_eV": -4.8, "upper_mark_eV": -0.8}}, "shares_within_0.3_eV_of_the_valence_band_top_percent": {"C 2p": 75, "Br 4p": 18, "H 1s": 6, "the rest": 1}, "shares_within_0.3_eV_of_the_conduction_band_bottom_percent": {"C 2p": 61, "Br 4p": 23, "H 1s": 5, "the rest": 11}, "shares_of_the_highest_filled_state_percent": {"C 2p": 79, "Br 4p": 14, "H 1s": 7, "the rest": 1}, "shares_of_the_lowest_empty_state_percent": {"C 2p": 60, "Br 4p": 22, "H 1s": 5, "the rest": 13}}, "ground_state": {"method": "r²SCAN+rVV10", "program": "our DFT code", "energy_above_hull_meV_per_atom": 81, "magnetic_order": "none"}, "notes_on_the_results": {"notes": ["Part of C 2p lies far down, among the s bands, which pull its lower mark down to −11.2 eV, and can pull its centre too, which comes out at −5.19 eV, so neither is given as a value."]}, "run_times": {"this_property": ["Our DFT code, r²SCAN+rVV10 single point with density of states (60 atoms, 48 k-points, 448-point k-mesh for the density of states): 93 s on 16 vCPUs (AMD EPYC)."]}}